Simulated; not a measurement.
{"formula": "BaCu2RhF8", "space_group": "C2/m", "property": "phonon spectrum", "method": {"name": "harmonic phonons by finite displacements in r²SCAN", "program": "Our DFT code for the forces and phonopy 4.13 for the interpolation, with our own scripts for the force constants and sums", "known_error": "In our tests of r²SCAN, 11 of 136 crystals with a measured structure had an imaginary mode, and in 7 crystals whose lowest mode was at 20i to 73i cm⁻¹, VASP's lay within 9 cm⁻¹ of it."}, "notes": ["The force constants are from frozen waves at 6 distinct wavevectors, on a superlattice that is at least 9 Å across. The softest waves were calculated again with more k-points.", "The electrons are smeared by 0.15 eV, which weakens any anomaly that comes from the Fermi surface.", "The zone's boundary is listed only where a wave doubles the cell.", "The k-points can move a metal's low modes far: in our tests a denser mesh raised one by half in one metal, and made a large imaginary one real in another.", "The spectrum is that of this magnetic state, and weak moments that the real metal lacks could hide an instability.", "The dispersion's lines are in the reciprocal axes of the conventional cell, and run from Γ up to the wave that doubles the primitive cell. A point with * is interpolated, which is least sure for the lowest branches, and can make a real mode imaginary. On a superlattice under 10 Å across, a low mode with * can be off by half or more, as one was in our test of HfVGe.", "A negative frequency is an imaginary one.", "Wavevectors q are in the reciprocal axes of the conventional cell.", "The remaining notes are on the crystal's structure and ground state.", "Without a U, r²SCAN can turn an insulating oxide or halide with moments into a metal.", "r²SCAN can give a metal moments that are too large, or that the real one lacks, and can choose the wrong order."], "caution": "Some of these results are doubtful; see the notes after them.", "values": {"has_imaginary_modes": true, "most_imaginary_frequency_cm-1": -55, "most_imaginary_at": "q = (0, 0, 1/2)", "highest_frequency_cm-1": 529, "optical_frequencies_at_gamma_cm-1": [-50, 56, 69, 72, 80, 106, 115, 128, 146, 146, 151, 157, 175, 178, 205, 215, 232, 233, 250, 261, 271, 298, 331, 393, 394, 461, 474, 479, 482, 492, 497, 513, 516], "frequencies_at_zone_boundary_cm-1": {"q = (0, 0, 1/2)": [-55, 31, 35, 38, 41, 69, 71, 102, 108, 112, 114, 144, 148, 149, 157, 171, 176, 210, 216, 229, 237, 252, 260, 273, 280, 344, 375, 412, 460, 464, 475, 482, 493, 506, 509, 529], "q = (1, 0, 0)": [-51, -18, 62, 63, 65, 70, 89, 104, 105, 107, 115, 126, 126, 159, 159, 167, 178, 182, 204, 227, 229, 239, 247, 292, 299, 321, 388, 403, 463, 466, 480, 482, 491, 507, 512, 519], "q = (1, 0, 1/2)": [-43, -35, 55, 69, 74, 80, 87, 92, 100, 106, 119, 128, 132, 154, 157, 162, 178, 180, 215, 227, 234, 245, 250, 273, 292, 333, 385, 398, 462, 470, 482, 488, 488, 508, 513, 519], "q = (1/2, 1/2, 0)": [-31, 29, 52, 64, 65, 82, 82, 85, 107, 121, 131, 135, 145, 159, 160, 186, 194, 209, 216, 233, 234, 247, 261, 271, 277, 303, 387, 402, 465, 476, 477, 481, 492, 499, 510, 516], "q = (1/2, 1/2, 1/2)": [-18, 36, 40, 63, 64, 71, 85, 88, 111, 122, 132, 141, 142, 157, 160, 188, 200, 206, 219, 227, 234, 247, 256, 264, 273, 316, 383, 398, 469, 474, 477, 478, 492, 507, 511, 517]}, "dispersion_cm-1": {"(ζ, 0, 0)": {"ζ = 0": [-50, 0, 0, 0, 56, 69, 72, 80, 106, 115, 128, 146, 146, 151, 157, 175, 178, 205, 215, 232, 233, 250, 261, 271, 299, 331, 393, 394, 461, 474, 479, 482, 492, 497, 513, 516], "ζ = 1/2*": [-48, -20, 30, 47, 59, 66, 85, 94, 97, 118, 121, 140, 145, 158, 162, 162, 193, 193, 211, 218, 231, 238, 259, 280, 296, 326, 385, 406, 462, 468, 478, 484, 493, 502, 512, 516], "ζ = 5/6*": [-51, -19, 53, 59, 65, 76, 88, 100, 104, 111, 117, 128, 129, 159, 159, 166, 180, 184, 205, 228, 230, 236, 249, 290, 298, 322, 387, 404, 463, 466, 481, 481, 491, 506, 513, 518], "ζ = 1": [-51, -18, 62, 63, 65, 70, 89, 104, 105, 107, 115, 126, 126, 159, 159, 167, 178, 182, 204, 227, 229, 239, 247, 292, 299, 321, 388, 403, 463, 466, 480, 482, 491, 507, 512, 519]}, "(0, ζ, 0)": {"ζ = 0": [-50, 0, 0, 0, 56, 69, 72, 80, 106, 115, 128, 146, 146, 151, 157, 175, 178, 205, 215, 232, 233, 250, 261, 271, 299, 331, 393, 394, 461, 474, 479, 482, 492, 497, 513, 516], "ζ = 1/2*": [-24, 41, 42, 53, 66, 78, 88, 89, 100, 126, 130, 146, 146, 153, 162, 181, 188, 197, 227, 228, 236, 259, 261, 264, 281, 302, 392, 394, 470, 473, 478, 480, 496, 496, 512, 513], "ζ = 1": [-51, -18, 62, 63, 65, 70, 89, 104, 105, 107, 115, 126, 126, 159, 159, 167, 178, 182, 204, 227, 229, 239, 247, 292, 299, 321, 388, 403, 463, 466, 480, 482, 491, 507, 512, 519]}, "(0, 0, ζ)": {"ζ = 0": [-50, 0, 0, 0, 56, 69, 72, 80, 106, 115, 128, 146, 146, 151, 157, 175, 178, 205, 215, 232, 233, 250, 261, 271, 299, 331, 393, 394, 461, 474, 479, 482, 492, 497, 513, 516], "ζ = 1/4*": [-53, 17, 19, 43, 50, 55, 79, 88, 107, 115, 122, 145, 147, 150, 157, 173, 177, 207, 215, 231, 235, 251, 261, 272, 288, 338, 381, 407, 460, 469, 474, 483, 493, 504, 509, 523], "ζ = 1/2": [-55, 31, 35, 38, 41, 69, 71, 102, 108, 112, 114, 144, 148, 149, 157, 171, 176, 210, 216, 229, 237, 252, 260, 273, 280, 344, 375, 412, 460, 464, 475, 482, 493, 506, 509, 529]}}, "density_of_states": {"bin_width_cm-1": 40, "percent_of_modes": [3, 11, 10, 13, 8, 10, 9, 3, 2, 4, 2, 9, 13, 0], "percent_imaginary": 3.5}, "mean_frequency_cm-1": null, "zero_point_energy_meV_per_atom": null, "vibrational_entropy_J_per_K_mol_atoms": null, "isochoric_heat_capacity_J_per_K_mol_atoms": null}, "structure": {"cell": {"a": 8.053, "b": 5.472, "c": 7.858, "beta": 93.84}, "sites": [["Ba", "2a", 0, 0, 0], ["Cu", "4i", 0.3289, 0, 0.7016], ["Rh", "2c", 0, 0, 0.5], ["F", "4i", 0.2424, 0, 0.4731], ["F", "4i", 0.3233, 0, 0.9399], ["F", "8j", 0.0174, 0.235, 0.6939]], "relaxed_in": "r²SCAN", "starting_structure": "a calculated one from the Alexandria database"}, "ground_state": {"method": "r²SCAN", "program": "our DFT code", "energy_above_hull_meV_per_atom": 153, "magnetic_order": "ferromagnetic", "kind_of_order_is_decided_in_this_method": false}, "notes_on_the_results": {"notes": ["There are imaginary modes at 6 of the 6 wavevectors that were calculated. The lowest calculated mode is 55i cm⁻¹ at q = (0, 0, 1/2). It has 57% of its kinetic energy on F and 39% on Ba, and moves the atoms mostly along b. F moves furthest. So in r²SCAN the crystal would distort at 0 K, but that functional can invent such a mode in a magnetic metal. In our test it gave a stable ferromagnet (hcp Co) a mode of about 250i cm⁻¹ in two codes, where PBEsol has a real one at 266 cm⁻¹.", "The sums over the modes don't count as values, since they need every mode to be real. With every imaginary mode, which is 3.5% of all, taken as a real one of the same size, the sums over the zone give a mean frequency of 243 cm⁻¹, a zero-point energy of 45.1 meV per atom, and at 298 K an entropy of 30.1 and a heat capacity of 21.6 J/(K·mol of atoms). The lowest gap in the spectrum runs from 344 to 375 cm⁻¹.", "It's calculated as a metal, without LO–TO splitting, so if the real crystal has a gap, the top of each band of modes may be too low.", "The forces are those of its calculated ferromagnetic order at 0 K.", "The remaining notes are on the crystal's structure and ground state.", "The magnetic order is undecided, since the lowest states are too close to rank with confidence.", "The ground state's Fermi level lies about 0.4 eV above a gap of about 0.3 eV, with 1 electron between them for every 12 atoms, and about 0.2 eV below a gap of about 1.0 eV, with 1 hole between them for every 12 atoms."]}, "run_times": {"this_property": ["Our DFT code, r²SCAN single point, 184 runs (spin-polarised): from 22 s (12 atoms, 384 k-points) to 8.9 min (24 atoms, 432 k-points) on 16 vCPUs, summing to 7.4 h.", "phonopy, phonon spectrum and thermal properties from given force constants (12 atoms): 1 s on 4 vCPUs (AMD EPYC).", "phonopy, phonon density of states from given force constants (12 atoms): 1 s on 4 vCPUs (AMD EPYC).", "phonopy, phonon dispersion from given force constants (12 atoms): 1 s on 4 vCPUs (AMD EPYC).", "Together these used 119 vCPU-hours."]}}